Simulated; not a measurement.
{"material": "ZrPd₃ on 4H-SiC(0001)", "family": "contacts to silicon carbide", "design": {"semiconductor": "4H-SiC", "face": "(0001)", "contact": "ZrPd3"}, "name": "ZrPd₃ on 4H-SiC(0001)", "semiconductor": "4H-SiC", "semiconductor_face": "(0001)", "contact": "ZrPd3", "contact_structure": "relaxed from COD 1523504", "contact_space_group": "P6_3/mmc", "spin": "none, so any magnetic order is left out", "terminating_element": null, "segregated_element": null, "method": "Periodic cells of alternating semiconductor and contact, each with two interfaces and its own orientation of the contact, which takes the strain. The learned potential PET-MAD chose each cell's endings and arrangement. Our DFT code then relaxed all but the semiconductor's middle in r²SCAN (PAW, 480 eV). A barrier joins r²SCAN's Fermi level to the bulk's HSE06 band edges through the electrostatic potential in that middle, with spin–orbit coupling in the valence edge. It is the named face's, and the interface energy is the mean of that face's and the opposite one's. The interface energy is against the bulk semiconductor and the strained contact, whose strain energy is the learned potential's, at the chemical potentials given, which are in the middle of any range that is left free, and against the pure element for any added atoms. That with no reservoir has each cell at the potentials that favour it least, of those that the two crystals allow. A relaxation has settled once its forces are under 0.12 eV/Å and the next step promises under 0.03 eV, or once they are under 0.35 eV/Å and two steps have gained under 0.03 eV.", "check_against_measurements": {"summary": "This method failed its comparison with measurements on such contacts. Against 8 published barriers of cleanly laid or reacted contacts on bare 6H-SiC, it was 0.39 eV off (root mean square), and 0.18 eV too high on average. Seven more, on oxygen-covered 3C-SiC, were 0.71 eV too low. Over all 15, the difference between two contacts was 0.51 eV off, which is worse than the 0.41 eV of predicting none, and had the right sign in only 12 of 23 pairs that differ by 0.2 eV or more. Most compounds, and interface energies, are unchecked. The calculated gaps are 0.11 to 0.14 eV under the measured ones in Hara's thesis (Kyoto University). So these values are this method's, and aren't known to be a real contact's.", "properties": {}}, "notes": ["on this polar face the barrier is rough, as the potential's slope in the semiconductor's middle is followed in a straight line to the face", "every interface is clean and at 0 K; the search lets the outer 3 to 4 Å of each crystal mix, which for a reactive metal can take up most or all of the contact, as that may be only 11 Å thick", "the search is short and can miss the lowest arrangement, and the barriers have no image lowering or band bending", "the k-mesh is shifted to leave out the zone's centre, so states at a band's very edge aren't sampled; a negative barrier means that the Fermi level lies in the band, and its size is rough", "VASP supplied the band edges' small steps from the k-mesh to the true extrema, and the spin–orbit shift", "the search could add or remove outer atoms, so the element that meets the contact needn't be the one that usually ends this face"], "electron_barrier_eV": 1.44, "hole_barrier_eV": 1.7, "hse06_band_gap_eV": 3.14, "interface_energy_J_per_m2": 1.49, "interface_energy_with_no_reservoir_J_per_m2": 2.38, "values_are": "means over the cells", "cells_without_a_result": 0, "barrier_standard_error_eV": 0.29, "barrier_standard_error_is": "from these cells' scatter", "chemical_potentials_against_the_elements_eV": {"Si": -0.36, "C": -0.36, "Zr": -1.72, "Pd": -0.57}, "cells": [{"contact_face": "(10-10)", "contact_strains_percent": [-0.6, -5.6], "area_angstrom2": 49.2, "formula": "C48Pd41Si55Zr12", "electron_barrier_eV": 1.73, "hole_barrier_eV": 1.41, "interface_energy_J_per_m2": 1.7, "rough_electron_barrier_at_the_opposite_face_eV": 1.22, "k_mesh": [6, 4, 1], "largest_force_eV_per_angstrom": 0.108, "relaxation_settled": true, "thickest_mixed_layer_angstrom": 0.6, "contact_atoms": 53, "contact_atoms_over_3.6_angstrom_from_the_semiconductors": 36, "structure_from_the_learned_potential": {"lattice_angstrom": [[0.0, 5.327, 0.0], [-9.227, 0.0, 0.0], [1.546, -2.381, 39.29]], "species": ["Pd", "Pd", "Zr", "Zr", "Pd", "Pd", "Zr", "Pd", "Pd", "Pd", "Pd", "Pd", "Si", "Si", "Si", "Si", "Si", "Si", "C", "C", "C", "C", "C", "C", "Si", "Si", "Si", "Si", "Si", "Si", "C", "C", "C", "C", "C", "C", "Si", "Si", "Si", "Si", "Si", "Si", "C", "C", "C", "C", "C", "C", "Si", "Si", "Si", "Si", "Si", "Si", "C", "C", "C", "C", "C", "C", "Si", "Si", "Si", "Si", "Si", "Si", "C", "C", "C", "C", "C", "C", "Si", "Si", "Si", "Si", "Si", "Si", "C", "C", "C", "C", "C", "C", "Si", "Si", "Si", "Si", "Si", "Si", "C", "C", "C", "C", "C", "C", "Si", "Si", "Si", "Si", "Si", "Si", "C", "C", "C", "C", "C", "C", "Si", "Si", "Si", "Si", "Si", "Si", "Pd", "Si", "Pd", "Pd", "Pd", "Pd", "Pd", "Zr", "Pd", "Pd", "Zr", "Zr", "Pd", "Pd", "Pd", "Pd", "Zr", "Pd", "Pd", "Pd", "Pd", "Pd", "Pd", "Zr", "Pd", "Pd", "Pd", "Zr", "Zr", "Pd", "Pd", "Pd", "Zr", "Pd", "Pd", "Pd", "Pd", "Pd", "Pd", "Zr", "Pd", "Pd"], "cartesian_positions_angstrom": [[-0.679, 4.927, -13.833], [-5.473, 4.926, -13.832], [-0.938, 2.309, -13.881], [-5.211, 2.308, -13.884], [-3.075, 0.657, -13.042], [-7.69, 2.514, -12.562], [-7.688, 5.396, -12.085], [-3.073, 3.182, -11.389], [-1.1, 1.006, -11.272], [-5.049, 1.005, -11.271], [-5.756, 3.681, -11.184], [-0.392, 3.684, -11.181], [-3.075, 1.469, -9.811], [-7.686, 4.083, -9.721], [-8.866, 1.867, -9.723], [-4.271, 4.626, -9.722], [-1.879, 4.628, -9.721], [-6.516, 1.866, -9.725], [-3.077, 1.784, -7.916], [-4.606, 4.442, -7.869], [-1.545, 4.442, -7.868], [-9.225, 1.768, -7.864], [-7.691, 4.427, -7.857], [-6.156, 1.769, -7.865], [-1.54, 0.894, -7.253], [-4.613, 0.895, -7.254], [-0.009, 3.548, -7.243], [-6.143, 3.549, -7.244], [-3.076, 3.545, -7.245], [-7.69, 0.877, -7.231], [-9.231, 3.552, -5.352], [-1.54, 0.89, -5.358], [-6.146, 3.552, -5.353], [-7.689, 0.883, -5.345], [-3.077, 3.546, -5.354], [-4.611, 0.891, -5.359], [-7.689, 4.436, -4.72], [-9.229, 1.775, -4.721], [-4.612, 4.441, -4.723], [-6.15, 1.775, -4.721], [-1.54, 4.439, -4.723], [-3.075, 1.774, -4.72], [-7.69, 4.44, -2.836], [-9.227, 1.776, -2.836], [-4.614, 4.44, -2.836], [-6.152, 1.776, -2.836], [-1.538, 4.44, -2.836], [-3.076, 1.776, -2.836], [-6.152, 5.327, -2.205], [-7.69, 2.664, -2.205], [-3.076, 5.327, -2.205], [-4.614, 2.664, -2.205], [0.0, 0.0, -2.205], [-1.538, 2.664, -2.205], [-6.152, 5.327, -0.312], [-7.69, 2.664, -0.312], [-3.076, 5.327, -0.312], [-4.614, 2.664, -0.312], [0.0, 0.0, -0.312], [-1.538, 2.664, -0.312], [-7.69, 4.44, 0.312], [-9.227, 1.776, 0.312], [-4.614, 4.44, 0.312], [-6.152, 1.776, 0.312], [-1.538, 4.44, 0.312], [-3.076, 1.776, 0.312], [-7.69, 4.44, 2.199], [-9.227, 1.776, 2.199], [-4.614, 4.44, 2.199], [-6.152, 1.776, 2.199], [-1.538, 4.44, 2.199], [-3.076, 1.776, 2.199], [-9.227, 3.552, 2.83], [-1.538, 0.888, 2.83], [-6.152, 3.552, 2.83], [-7.69, 0.888, 2.83], [-3.076, 3.552, 2.83], [-4.614, 0.888, 2.83], [-9.228, 3.551, 4.728], [-1.538, 0.883, 4.73], [-6.151, 3.556, 4.724], [-7.693, 0.893, 4.726], [-3.073, 3.552, 4.727], [-4.609, 0.892, 4.727], [-7.692, 4.444, 5.342], [-9.235, 1.777, 5.355], [-4.611, 4.443, 5.343], [-6.151, 1.779, 5.34], [-1.537, 4.433, 5.359], [-3.068, 1.778, 5.354], [-7.693, 4.446, 7.231], [-6.15, 1.778, 7.229], [-4.608, 4.447, 7.231], [-3.06, 1.778, 7.25], [-0.015, 1.779, 7.252], [-1.537, 4.429, 7.257], [-6.151, 5.326, 7.846], [-4.602, 2.667, 7.842], [-7.699, 2.667, 7.843], [-3.066, 5.33, 7.873], [-0.007, 5.331, 7.873], [-1.538, 2.666, 7.934], [-4.591, 2.668, 9.728], [-7.712, 2.668, 9.728], [-6.153, 5.325, 9.739], [-3.057, 0.007, 9.767], [-0.019, 0.007, 9.767], [-1.539, 2.665, 9.906], [-6.152, 1.818, 10.31], [-4.566, 4.429, 10.378], [-7.737, 4.429, 10.38], [-9.196, 1.756, 10.483], [-3.107, 1.756, 10.484], [-1.538, 4.478, 10.509], [-6.148, 5.314, 12.039], [-6.146, 2.593, 12.606], [-3.803, 1.304, 12.758], [-8.492, 1.302, 12.759], [-3.95, 3.889, 12.767], [-8.346, 3.888, 12.772], [-1.533, 5.108, 12.874], [-1.534, 2.578, 13.62], [-6.144, 1.232, 14.562], [-6.144, 3.91, 14.599], [-3.771, 5.213, 15.298], [-8.513, 5.213, 15.302], [-8.484, 2.556, 15.345], [-3.807, 2.556, 15.349], [-1.53, 3.861, 16.191], [-1.532, 1.235, 16.179], [-6.147, 2.56, 17.017], [-6.144, 5.23, 17.053], [-3.825, 1.22, 17.843], [-8.464, 1.22, 17.845], [-3.828, 3.894, 17.845], [-8.463, 3.895, 17.845], [-1.531, 2.552, 18.664], [-1.534, 5.217, 18.736], [-6.145, 3.915, 19.493], [-6.143, 1.214, 19.501], [-8.451, 5.22, 20.372], [-3.833, 2.557, 20.351], [-8.452, 2.557, 20.353], [-3.838, 5.219, 20.376], [-1.529, 1.202, 21.228], [-1.531, 3.887, 21.239], [-6.147, 5.245, 22.019], [-6.144, 2.589, 22.01], [-3.827, 3.887, 22.906], [-8.459, 3.888, 22.908], [-3.815, 1.233, 22.891], [-8.473, 1.235, 22.893], [-1.53, 5.204, 23.646], [-1.532, 2.525, 23.837], [-6.143, 1.311, 24.392], [-6.142, 3.934, 24.488]]}, "structure_relaxed_in_r2scan": {"lattice_angstrom": [[0.0, 5.327, 0.0], [-9.227, 0.0, 0.0], [1.545, -2.387, 39.289]], "species": ["Pd", "Pd", "Zr", "Zr", "Pd", "Pd", "Zr", "Pd", "Pd", "Pd", "Pd", "Pd", "Si", "Si", "Si", "Si", "Si", "Si", "C", "C", "C", "C", "C", "C", "Si", "Si", "Si", "Si", "Si", "Si", "C", "C", "C", "C", "C", "C", "Si", "Si", "Si", "Si", "Si", "Si", "C", "C", "C", "C", "C", "C", "Si", "Si", "Si", "Si", "Si", "Si", "C", "C", "C", "C", "C", "C", "Si", "Si", "Si", "Si", "Si", "Si", "C", "C", "C", "C", "C", "C", "Si", "Si", "Si", "Si", "Si", "Si", "C", "C", "C", "C", "C", "C", "Si", "Si", "Si", "Si", "Si", "Si", "C", "C", "C", "C", "C", "C", "Si", "Si", "Si", "Si", "Si", "Si", "C", "C", "C", "C", "C", "C", "Si", "Si", "Si", "Si", "Si", "Si", "Pd", "Si", "Pd", "Pd", "Pd", "Pd", "Pd", "Zr", "Pd", "Pd", "Zr", "Zr", "Pd", "Pd", "Pd", "Pd", "Zr", "Pd", "Pd", "Pd", "Pd", "Pd", "Pd", "Zr", "Pd", "Pd", "Pd", "Zr", "Zr", "Pd", "Pd", "Pd", "Zr", "Pd", "Pd", "Pd", "Pd", "Pd", "Pd", "Zr", "Pd", "Pd"], "cartesian_positions_angstrom": [[-0.694, 4.928, -13.852], [-5.458, 4.928, -13.852], [-0.894, 2.313, -13.889], [-5.257, 2.312, -13.889], [-3.076, 0.703, -13.063], [-7.69, 2.483, -12.543], [-7.689, 5.348, -12.149], [-3.075, 3.168, -11.353], [-1.098, 1.016, -11.274], [-5.052, 1.015, -11.273], [-5.746, 3.688, -11.191], [-0.405, 3.689, -11.191], [-3.076, 1.452, -9.803], [-7.689, 4.032, -9.714], [-8.869, 1.887, -9.722], [-4.275, 4.626, -9.714], [-1.876, 4.626, -9.714], [-6.511, 1.887, -9.722], [-3.076, 1.784, -7.909], [-4.605, 4.444, -7.864], [-1.547, 4.444, -7.864], [-9.222, 1.769, -7.862], [-7.689, 4.433, -7.866], [-6.157, 1.768, -7.862], [-1.54, 0.895, -7.252], [-4.612, 0.895, -7.251], [-0.006, 3.55, -7.245], [-6.145, 3.549, -7.244], [-3.076, 3.547, -7.239], [-7.69, 0.879, -7.229], [-9.231, 3.552, -5.349], [-1.54, 0.892, -5.354], [-6.149, 3.552, -5.348], [-7.69, 0.884, -5.341], [-3.075, 3.546, -5.347], [-4.612, 0.89, -5.353], [-7.69, 4.437, -4.722], [-9.229, 1.776, -4.723], [-4.612, 4.44, -4.725], [-6.15, 1.776, -4.723], [-1.539, 4.441, -4.725], [-3.076, 1.775, -4.721], [-7.69, 4.44, -2.836], [-9.227, 1.776, -2.836], [-4.614, 4.44, -2.836], [-6.152, 1.776, -2.836], [-1.538, 4.44, -2.836], [-3.076, 1.776, -2.836], [-6.152, 5.327, -2.205], [-7.69, 2.664, -2.205], [-3.076, 5.327, -2.205], [-4.614, 2.664, -2.205], [0.0, 0.0, -2.205], [-1.538, 2.664, -2.205], [-6.152, 5.327, -0.312], [-7.69, 2.664, -0.312], [-3.076, 5.327, -0.312], [-4.614, 2.664, -0.312], [0.0, 0.0, -0.312], [-1.538, 2.664, -0.312], [-7.69, 4.44, 0.312], [-9.227, 1.776, 0.312], [-4.614, 4.44, 0.312], [-6.152, 1.776, 0.312], [-1.538, 4.44, 0.312], [-3.076, 1.776, 0.312], [-7.69, 4.44, 2.199], [-9.227, 1.776, 2.199], [-4.614, 4.44, 2.199], [-6.152, 1.776, 2.199], [-1.538, 4.44, 2.199], [-3.076, 1.776, 2.199], [-9.227, 3.552, 2.83], [-1.538, 0.888, 2.83], [-6.152, 3.552, 2.83], [-7.69, 0.888, 2.83], [-3.076, 3.552, 2.83], [-4.614, 0.888, 2.83], [-9.228, 3.553, 4.723], [-1.537, 0.885, 4.723], [-6.152, 3.557, 4.722], [-7.693, 0.894, 4.722], [-3.074, 3.553, 4.723], [-4.609, 0.894, 4.722], [-7.692, 4.446, 5.347], [-9.236, 1.78, 5.355], [-4.61, 4.446, 5.347], [-6.151, 1.778, 5.343], [-1.537, 4.437, 5.359], [-3.067, 1.779, 5.355], [-7.693, 4.45, 7.232], [-6.151, 1.778, 7.226], [-4.609, 4.451, 7.231], [-3.062, 1.784, 7.242], [-0.012, 1.784, 7.243], [-1.537, 4.438, 7.251], [-6.151, 5.328, 7.856], [-4.602, 2.669, 7.847], [-7.699, 2.669, 7.847], [-3.066, 5.34, 7.878], [-0.008, 5.34, 7.879], [-1.537, 2.673, 7.931], [-4.592, 2.677, 9.721], [-7.709, 2.677, 9.722], [-6.151, 5.336, 9.754], [-3.055, 0.025, 9.766], [-0.02, 0.025, 9.766], [-1.537, 2.683, 9.878], [-6.151, 1.838, 10.304], [-4.55, 4.435, 10.391], [-7.752, 4.435, 10.392], [-9.204, 1.779, 10.506], [-3.097, 1.78, 10.505], [-1.538, 4.485, 10.496], [-6.148, 5.289, 12.053], [-6.146, 2.607, 12.606], [-3.808, 1.264, 12.805], [-8.487, 1.263, 12.804], [-3.96, 3.847, 12.775], [-8.334, 3.845, 12.776], [-1.533, 5.071, 12.875], [-1.533, 2.542, 13.58], [-6.146, 1.242, 14.544], [-6.146, 3.908, 14.599], [-3.761, 5.203, 15.259], [-8.531, 5.203, 15.258], [-8.491, 2.548, 15.365], [-3.801, 2.547, 15.365], [-1.532, 3.848, 16.201], [-1.532, 1.23, 16.188], [-6.145, 2.558, 16.986], [-6.145, 5.23, 17.051], [-3.829, 1.219, 17.85], [-8.462, 1.219, 17.85], [-3.83, 3.892, 17.847], [-8.46, 3.892, 17.847], [-1.531, 2.551, 18.68], [-1.531, 5.218, 18.716], [-6.145, 3.917, 19.475], [-6.145, 1.206, 19.482], [-8.45, 5.218, 20.363], [-3.836, 2.557, 20.348], [-8.455, 2.557, 20.348], [-3.839, 5.218, 20.363], [-1.531, 1.199, 21.233], [-1.531, 3.892, 21.243], [-6.144, 5.244, 22.022], [-6.145, 2.585, 22.005], [-3.82, 3.886, 22.886], [-8.469, 3.886, 22.886], [-3.815, 1.232, 22.866], [-8.474, 1.232, 22.866], [-1.531, 5.212, 23.654], [-1.531, 2.528, 23.837], [-6.145, 1.291, 24.389], [-6.144, 3.915, 24.469]]}}, {"contact_face": "(0001)", "contact_strains_percent": [-5.6, -5.6], "area_angstrom2": 24.6, "formula": "C24Pd21Si27Zr6", "electron_barrier_eV": 1.14, "hole_barrier_eV": 1.99, "interface_energy_J_per_m2": 1.28, "rough_electron_barrier_at_the_opposite_face_eV": 1.4, "k_mesh": [6, 6, 1], "largest_force_eV_per_angstrom": 0.06, "relaxation_settled": true, "thickest_mixed_layer_angstrom": 0.0, "contact_atoms": 27, "contact_atoms_over_3.6_angstrom_from_the_semiconductors": 20, "structure_from_the_learned_potential": {"lattice_angstrom": [[0.0, 5.327, 0.0], [-4.614, -2.664, 0.0], [0.012, 0.013, 38.615]], "species": ["Zr", "Pd", "Pd", "Pd", "Pd", "Pd", "Pd", "Si", "Si", "Si", "C", "C", "C", "Si", "Si", "Si", "C", "C", "C", "Si", "Si", "Si", "C", "C", "C", "Si", "Si", "Si", "C", "C", "C", "Si", "Si", "Si", "C", "C", "C", "Si", "Si", "Si", "C", "C", "C", "Si", "Si", "Si", "C", "C", "C", "Si", "Si", "Si", "C", "C", "C", "Si", "Si", "Si", "Zr", "Pd", "Pd", "Pd", "Pd", "Pd", "Pd", "Zr", "Zr", "Pd", "Pd", "Pd", "Pd", "Pd", "Pd", "Zr", "Zr", "Pd", "Pd", "Pd"], "cartesian_positions_angstrom": [[-0.008, 5.315, -13.806], [-2.375, 1.368, -13.664], [-0.022, 2.576, -13.66], [-2.243, 4.011, -13.666], [-1.537, 0.521, -11.241], [-4.301, 1.059, -11.236], [-3.388, -1.604, -11.236], [-1.526, 4.094, -9.741], [-2.785, 1.949, -9.74], [-0.302, 1.929, -9.739], [-3.075, 1.777, -7.875], [-1.536, 4.434, -7.876], [-0.004, 1.772, -7.874], [-4.61, 0.888, -7.243], [-1.539, 0.881, -7.243], [-3.079, -1.775, -7.243], [-1.538, 0.884, -5.353], [-3.078, -1.775, -5.353], [-4.611, 0.888, -5.353], [-4.614, -0.889, -4.721], [-1.538, 4.438, -4.721], [-3.075, 1.775, -4.721], [-4.614, -0.888, -2.836], [-1.538, 4.44, -2.836], [-3.076, 1.776, -2.836], [-3.076, 0.0, -2.205], [0.0, 0.0, -2.205], [-1.538, 2.664, -2.205], [-3.076, 0.0, -0.312], [0.0, 0.0, -0.312], [-1.538, 2.664, -0.312], [-4.614, -0.888, 0.312], [-1.538, 4.44, 0.312], [-3.076, 1.776, 0.312], [-4.614, -0.888, 2.199], [-1.538, 4.44, 2.199], [-3.076, 1.776, 2.199], [-1.538, 0.888, 2.83], [-3.076, -1.776, 2.83], [-4.614, 0.888, 2.83], [-1.535, 0.892, 4.729], [-3.076, -1.777, 4.729], [-4.616, 0.892, 4.729], [-4.607, -0.882, 5.348], [-1.545, 4.445, 5.348], [-3.075, 1.77, 5.348], [-4.602, -0.88, 7.245], [-3.075, 1.764, 7.244], [-1.549, -0.88, 7.244], [-4.613, 2.665, 7.84], [-1.538, 2.665, 7.84], [-3.076, 0.002, 7.912], [-4.614, 2.668, 9.711], [-1.538, 2.666, 9.714], [-3.076, 0.002, 9.911], [-1.464, 4.405, 10.421], [-3.081, 1.859, 10.422], [-0.068, 1.734, 10.422], [-3.074, -0.002, 12.796], [-0.81, 3.999, 12.736], [-0.744, 1.367, 12.737], [-3.057, 2.625, 12.738], [-2.294, 1.326, 15.16], [-2.316, 3.988, 15.163], [-4.613, 0.012, 15.162], [-4.612, 2.661, 15.26], [-1.535, 2.663, 17.683], [-3.831, 1.318, 17.609], [-1.555, -0.002, 17.609], [-3.835, -1.314, 17.61], [-2.307, 4.0, 20.057], [-4.605, 0.002, 20.059], [-2.305, 1.328, 20.06], [-4.611, 2.664, 20.04], [-3.074, -0.001, 22.642], [-0.772, 3.979, 22.459], [-3.054, 2.669, 22.46], [-0.779, 1.348, 22.461]]}, "structure_relaxed_in_r2scan": {"lattice_angstrom": [[0.0, 5.327, 0.0], [-4.614, -2.664, 0.0], [0.002, 0.015, 38.567]], "species": ["Zr", "Pd", "Pd", "Pd", "Pd", "Pd", "Pd", "Si", "Si", "Si", "C", "C", "C", "Si", "Si", "Si", "C", "C", "C", "Si", "Si", "Si", "C", "C", "C", "Si", "Si", "Si", "C", "C", "C", "Si", "Si", "Si", "C", "C", "C", "Si", "Si", "Si", "C", "C", "C", "Si", "Si", "Si", "C", "C", "C", "Si", "Si", "Si", "C", "C", "C", "Si", "Si", "Si", "Zr", "Pd", "Pd", "Pd", "Pd", "Pd", "Pd", "Zr", "Zr", "Pd", "Pd", "Pd", "Pd", "Pd", "Pd", "Zr", "Zr", "Pd", "Pd", "Pd"], "cartesian_positions_angstrom": [[0.007, 5.312, -13.852], [-2.358, 1.37, -13.635], [-0.013, 2.57, -13.624], [-2.223, 4.001, -13.62], [-1.542, 0.508, -11.237], [-4.287, 1.078, -11.236], [-3.408, -1.584, -11.231], [-1.521, 4.084, -9.738], [-2.779, 1.965, -9.737], [-0.318, 1.939, -9.735], [-3.073, 1.78, -7.874], [-1.535, 4.435, -7.875], [-0.005, 1.775, -7.873], [-4.61, 0.888, -7.245], [-1.539, 0.884, -7.245], [-3.078, -1.774, -7.246], [-1.539, 0.885, -5.349], [-3.078, -1.774, -5.35], [-4.612, 0.888, -5.349], [-4.615, -0.888, -4.726], [-1.538, 4.439, -4.725], [-3.076, 1.776, -4.726], [-4.614, -0.888, -2.836], [-1.538, 4.44, -2.836], [-3.076, 1.776, -2.836], [-3.076, 0.0, -2.205], [0.0, 0.0, -2.205], [-1.538, 2.664, -2.205], [-3.076, 0.0, -0.312], [0.0, 0.0, -0.312], [-1.538, 2.664, -0.312], [-4.614, -0.888, 0.312], [-1.538, 4.44, 0.312], [-3.076, 1.776, 0.312], [-4.614, -0.888, 2.199], [-1.538, 4.44, 2.199], [-3.076, 1.776, 2.199], [-1.538, 0.888, 2.83], [-3.076, -1.776, 2.83], [-4.614, 0.888, 2.83], [-1.535, 0.891, 4.728], [-3.076, -1.779, 4.728], [-4.617, 0.891, 4.728], [-4.606, -0.882, 5.352], [-1.546, 4.445, 5.352], [-3.076, 1.768, 5.352], [-4.602, -0.88, 7.245], [-3.076, 1.765, 7.246], [-1.549, -0.879, 7.245], [-4.614, 2.665, 7.848], [-1.537, 2.666, 7.846], [-3.076, 0.002, 7.924], [-4.613, 2.666, 9.707], [-1.537, 2.668, 9.708], [-3.076, 0.003, 9.934], [-1.455, 4.4, 10.433], [-3.079, 1.872, 10.43], [-0.078, 1.729, 10.429], [-3.077, -0.001, 12.68], [-0.807, 3.995, 12.755], [-0.747, 1.363, 12.749], [-3.051, 2.628, 12.749], [-2.297, 1.322, 15.122], [-2.318, 3.99, 15.121], [-4.614, 0.007, 15.122], [-4.612, 2.66, 15.226], [-1.536, 2.664, 17.624], [-3.83, 1.31, 17.564], [-1.561, -0.002, 17.563], [-3.833, -1.312, 17.564], [-2.306, 4.001, 20.01], [-4.601, -0.002, 20.011], [-2.306, 1.322, 20.008], [-4.608, 2.662, 19.99], [-3.07, -0.006, 22.65], [-0.773, 3.972, 22.389], [-3.047, 2.661, 22.385], [-0.776, 1.348, 22.387]]}}], "notes_on_the_results": {"notes": ["the search could add or remove atoms at the chemical potentials given, as if from a reservoir, and the interface energy includes what that gained; had the two crystals been their only source, with pure elements left over, the same cells would give 2.38 J/m², or less if those elements reacted in turn"]}, "run_times": ["structure search with the learned potential PET-MAD, 2 runs (78 to 156 atoms): 493 to 816 s each on 16 vCPUs (AMD EPYC, Intel Xeon).", "r²SCAN relaxation in our DFT code, 2 runs (78 to 156 atoms): 169 to 252 s each on 16 vCPUs (AMD EPYC).", "r²SCAN single point in our DFT code (156 atoms): 927 s on 16 vCPUs (Intel Xeon).", "r²SCAN single point in our DFT code (78 atoms): 119 s on 16 vCPUs (Intel Xeon)."]}